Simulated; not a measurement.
{"material": "Os on 4H-SiC(0001)", "family": "contacts to silicon carbide", "design": {"semiconductor": "4H-SiC", "face": "(0001)", "contact": "Os"}, "name": "Os on 4H-SiC(0001)", "semiconductor": "4H-SiC", "semiconductor_face": "(0001)", "contact": "Os", "contact_structure": "hcp", "contact_space_group": "P6_3/mmc", "spin": "none, so any magnetic order is left out", "terminating_element": null, "segregated_element": null, "method": "Periodic cells of alternating semiconductor and contact, each with two interfaces and its own orientation of the contact, which takes the strain. The learned potential PET-MAD chose each cell's endings and arrangement. Our DFT code then relaxed all but the semiconductor's middle in r²SCAN (PAW, 480 eV). A barrier joins r²SCAN's Fermi level to the bulk's HSE06 band edges through the electrostatic potential in that middle, with spin–orbit coupling in the valence edge. It is the named face's, and the interface energy is the mean of that face's and the opposite one's. The interface energy is against the bulk semiconductor and the strained contact, whose strain energy is the learned potential's, at the chemical potentials given, which are in the middle of any range that is left free, and against the pure element for any added atoms. That with no reservoir has each cell at the potentials that favour it least, of those that the two crystals allow. A relaxation has settled once its forces are under 0.12 eV/Å and the next step promises under 0.03 eV, or once they are under 0.35 eV/Å and two steps have gained under 0.03 eV.", "check_against_measurements": {"summary": "This method failed its comparison with measurements on such contacts. Against 8 published barriers of cleanly laid or reacted contacts on bare 6H-SiC, it was 0.39 eV off (root mean square), and 0.18 eV too high on average. Seven more, on oxygen-covered 3C-SiC, were 0.71 eV too low. Over all 15, the difference between two contacts was 0.51 eV off, which is worse than the 0.41 eV of predicting none, and had the right sign in only 12 of 23 pairs that differ by 0.2 eV or more. Most compounds, and interface energies, are unchecked. The calculated gaps are 0.11 to 0.14 eV under the measured ones in Hara's thesis (Kyoto University). So these values are this method's, and aren't known to be a real contact's.", "properties": {}}, "notes": ["with one cell, the barrier is that of the arrangement found, and another search could give a different one", "on this polar face the barrier is rough, as the potential's slope in the semiconductor's middle is followed in a straight line to the face", "every interface is clean and at 0 K; the search lets the outer 3 to 4 Å of each crystal mix, which for a reactive metal can take up most or all of the contact, as that may be only 11 Å thick", "the search is short and can miss the lowest arrangement, and the barriers have no image lowering or band bending", "the k-mesh is shifted to leave out the zone's centre, so states at a band's very edge aren't sampled; a negative barrier means that the Fermi level lies in the band, and its size is rough", "VASP supplied the band edges' small steps from the k-mesh to the true extrema, and the spin–orbit shift", "the search could add or remove outer atoms, so the element that meets the contact needn't be the one that usually ends this face"], "electron_barrier_eV": 2.19, "hole_barrier_eV": 0.94, "hse06_band_gap_eV": 3.14, "interface_energy_J_per_m2": 1.97, "interface_energy_with_no_reservoir_J_per_m2": 2.37, "values_are": "means over the cells", "cells_without_a_result": 0, "barrier_standard_error_eV": 0.27, "barrier_standard_error_is": "from the 0.27 eV by which such a contact's cells usually scatter", "chemical_potentials_against_the_elements_eV": {"Si": -0.36, "C": -0.36, "Os": 0.0}, "cells": [{"contact_face": "(0001)", "contact_strains_percent": [-0.9, -0.9], "area_angstrom2": 57.4, "formula": "C56Os70Si64", "electron_barrier_eV": 2.19, "hole_barrier_eV": 0.94, "interface_energy_J_per_m2": 1.97, "rough_electron_barrier_at_the_opposite_face_eV": 1.23, "k_mesh": [4, 4, 1], "largest_force_eV_per_angstrom": 0.108, "relaxation_settled": true, "thickest_mixed_layer_angstrom": 0.5, "contact_atoms": 70, "contact_atoms_over_3.6_angstrom_from_the_semiconductors": 48, "structure_from_the_learned_potential": {"lattice_angstrom": [[-1.538, 7.991, 0.0], [-6.152, -5.327, 0.0], [-3.079, -1.19, 39.604]], "species": ["Os", "Os", "Os", "Os", "Os", "Os", "Os", "Os", "Os", "Si", "Os", "Os", "Os", "Os", "Os", "Os", "Os", "Os", "Si", "Si", "Si", "Si", "Si", "Si", "C", "C", "C", "C", "C", "C", "C", "Si", "Si", "Si", "Si", "Si", "Si", "Si", "C", "C", "C", "C", "C", "C", "C", "Si", "Si", "Si", "Si", "Si", "Si", "Si", "C", "C", "C", "C", "C", "C", "C", "Si", "Si", "Si", "Si", "Si", "Si", "Si", "C", "C", "C", "C", "C", "C", "C", "Si", "Si", "Si", "Si", "Si", "Si", "Si", "C", "C", "C", "C", "C", "C", "C", "Si", "Si", "Si", "Si", "Si", "Si", "Si", "C", "C", "C", "C", "C", "C", "C", "Si", "Si", "Si", "Si", "Si", "Si", "Si", "C", "C", "C", "C", "C", "C", "C", "Si", "Si", "Si", "Si", "Si", "Si", "Si", "C", "C", "C", "C", "C", "C", "C", "Si", "Si", "Si", "Si", "Si", "Si", "Si", "Os", "Os", "Os", "Os", "Os", "Os", "Os", "Os", "Si", "Os", "Os", "Os", "Os", "Os", "Os", "Os", "Os", "Os", "Os", "Os", "Os", "Os", "Os", "Os", "Os", "Os", "Os", "Os", "Os", "Os", "Os", "Os", "Os", "Os", "Os", "Os", "Os", "Os", "Os", "Os", "Os", "Os", "Os", "Os", "Os", "Os", "Os", "Os", "Os", "Os", "Os", "Os", "Os", "Os"], "cartesian_positions_angstrom": [[-0.529, 0.296, -13.795], [-1.02, 2.978, -13.795], [-4.602, -3.264, -13.795], [-5.097, -0.585, -13.758], [-3.093, 1.211, -13.759], [-5.652, 2.049, -13.759], [-1.546, 5.614, -13.741], [-3.593, 3.865, -13.74], [-2.549, -1.478, -13.743], [-6.15, -3.55, -11.784], [-6.619, -0.892, -11.605], [-2.07, 0.042, -11.606], [-7.242, 1.78, -11.6], [-2.531, 2.721, -11.603], [-5.152, 3.518, -11.606], [-4.067, -1.829, -11.604], [-4.614, 0.888, -11.348], [-3.077, 5.328, -11.314], [-2.948, 1.408, -9.73], [-4.993, -0.814, -9.729], [-5.894, 2.072, -9.728], [-1.774, 4.138, -9.712], [-1.16, -0.939, -9.712], [-4.757, 4.793, -9.712], [-4.67, -0.874, -7.874], [-6.109, 1.814, -7.873], [-3.062, 1.716, -7.874], [-1.568, 4.391, -7.872], [-4.639, 4.486, -7.87], [-1.483, -0.892, -7.87], [-6.152, -3.555, -7.826], [-6.173, -1.852, -7.245], [-6.205, 3.606, -7.245], [-1.463, 0.904, -7.243], [-3.077, -1.737, -7.256], [-3.11, 3.528, -7.255], [-1.502, 6.194, -7.257], [-4.614, 0.886, -7.22], [-1.541, 0.879, -5.34], [-3.087, 3.543, -5.364], [-6.156, -1.768, -5.341], [-1.526, 6.21, -5.365], [-3.077, -1.763, -5.364], [-4.614, 0.888, -5.344], [-6.143, 3.552, -5.341], [-6.152, -3.552, -4.728], [-1.537, 4.434, -4.724], [-4.623, -0.889, -4.719], [-6.147, 1.784, -4.719], [-1.534, -0.885, -4.724], [-3.071, 1.767, -4.718], [-4.619, 4.441, -4.724], [-6.152, -3.552, -2.836], [-1.538, 4.44, -2.836], [-4.614, -0.888, -2.836], [-6.152, 1.776, -2.836], [-1.538, -0.888, -2.836], [-3.076, 1.776, -2.836], [-4.614, 4.44, -2.836], [-4.614, -2.664, -2.205], [-6.152, 0.0, -2.205], [-3.076, 0.0, -2.205], [-4.614, 2.664, -2.205], [0.0, 0.0, -2.205], [-1.538, 2.664, -2.205], [-3.076, 5.327, -2.205], [-4.614, -2.664, -0.312], [-6.152, 0.0, -0.312], [-3.076, 0.0, -0.312], [-4.614, 2.664, -0.312], [0.0, 0.0, -0.312], [-1.538, 2.664, -0.312], [-3.076, 5.327, -0.312], [-6.152, -3.552, 0.312], [-1.538, 4.44, 0.312], [-4.614, -0.888, 0.312], [-6.152, 1.776, 0.312], [-1.538, -0.888, 0.312], [-3.076, 1.776, 0.312], [-4.614, 4.44, 0.312], [-6.152, -3.552, 2.199], [-1.538, 4.44, 2.199], [-4.614, -0.888, 2.199], [-6.152, 1.776, 2.199], [-1.538, -0.888, 2.199], [-3.076, 1.776, 2.199], [-4.614, 4.44, 2.199], [-1.538, 0.888, 2.83], [-3.076, 3.552, 2.83], [-6.152, -1.776, 2.83], [-1.538, 6.215, 2.83], [-3.076, -1.776, 2.83], [-4.614, 0.888, 2.83], [-6.152, 3.552, 2.83], [-1.538, 0.889, 4.72], [-3.07, 3.555, 4.724], [-6.148, -1.774, 4.725], [-1.538, 6.214, 4.725], [-3.079, -1.771, 4.724], [-4.615, 0.891, 4.725], [-6.152, 3.548, 4.724], [-6.152, -3.552, 5.348], [-1.53, 4.441, 5.359], [-4.617, -0.88, 5.359], [-6.154, 1.771, 5.359], [-1.538, -0.886, 5.348], [-3.074, 1.777, 5.348], [-4.613, 4.441, 5.341], [-4.613, 4.44, 7.215], [-1.536, -0.887, 7.231], [-6.152, -3.549, 7.231], [-3.076, 1.775, 7.231], [-1.525, 4.438, 7.253], [-6.16, 1.767, 7.253], [-4.617, -0.874, 7.253], [-4.618, 2.665, 7.853], [-3.074, 5.324, 7.853], [-4.61, -2.659, 7.853], [-3.067, 0.001, 7.878], [-1.542, 2.658, 7.877], [-6.156, -5.319, 7.878], [-6.152, 0.001, 7.927], [-4.627, 2.67, 9.722], [-4.604, -2.655, 9.722], [-3.075, 5.314, 9.723], [-3.05, -0.004, 9.77], [-1.557, 2.644, 9.769], [-6.162, -5.301, 9.77], [-6.153, 0.001, 9.906], [-4.614, 4.441, 10.385], [-1.513, -0.925, 10.42], [-6.133, -3.509, 10.42], [-3.121, 1.774, 10.42], [-4.557, -0.915, 10.458], [-6.156, 1.84, 10.458], [-1.59, 4.405, 10.46], [-2.615, 6.336, 12.793], [-5.724, -2.776, 12.794], [-3.966, 1.752, 12.795], [-6.539, 2.6, 12.818], [-3.706, -0.972, 12.82], [-2.065, 3.688, 12.82], [-6.153, -0.003, 12.834], [-4.616, 4.435, 12.836], [-1.535, 0.881, 12.957], [-5.621, 1.47, 14.95], [-1.541, 5.047, 14.95], [-5.142, -1.198, 14.95], [-2.565, -2.07, 14.967], [-3.582, 3.249, 14.968], [-4.62, -3.856, 14.97], [-1.026, 2.368, 14.986], [-0.509, -0.302, 14.986], [-3.08, 0.585, 14.988], [-4.101, 1.771, 17.151], [-6.153, -0.002, 17.146], [-3.596, -0.896, 17.149], [-2.054, 3.557, 17.149], [-5.643, -2.667, 17.15], [-4.615, 4.436, 17.146], [-1.539, 0.885, 17.132], [-6.658, 2.658, 17.15], [-2.564, 6.214, 17.15], [-3.076, 0.586, 19.324], [-5.131, -1.187, 19.321], [-2.566, -2.075, 19.318], [-1.029, 2.364, 19.322], [-4.616, -3.851, 19.317], [-3.589, 3.252, 19.318], [-0.513, -0.297, 19.322], [-5.639, 1.476, 19.322], [-1.539, 5.031, 19.322], [-4.104, 1.776, 21.497], [-6.154, 0.0, 21.497], [-3.594, -0.893, 21.497], [-2.052, 3.548, 21.495], [-5.64, -2.667, 21.496], [-4.618, 4.435, 21.495], [-1.538, 0.885, 21.496], [-6.667, 2.663, 21.496], [-2.569, 6.212, 21.495], [-3.078, 0.589, 23.669], [-5.14, -1.183, 23.67], [-2.568, -2.085, 23.671], [-1.019, 2.368, 23.671], [-4.616, -3.851, 23.686], [-3.583, 3.26, 23.67], [-0.513, -0.309, 23.671], [-5.648, 1.483, 23.67], [-1.541, 5.029, 23.668]]}, "structure_relaxed_in_r2scan": {"lattice_angstrom": [[-1.538, 7.991, 0.0], [-6.152, -5.327, 0.0], [-3.075, -1.174, 39.567]], "species": ["Os", "Os", "Os", "Os", "Os", "Os", "Os", "Os", "Os", "Si", "Os", "Os", "Os", "Os", "Os", "Os", "Os", "Os", "Si", "Si", "Si", "Si", "Si", "Si", "C", "C", "C", "C", "C", "C", "C", "Si", "Si", "Si", "Si", "Si", "Si", "Si", "C", "C", "C", "C", "C", "C", "C", "Si", "Si", "Si", "Si", "Si", "Si", "Si", "C", "C", "C", "C", "C", "C", "C", "Si", "Si", "Si", "Si", "Si", "Si", "Si", "C", "C", "C", "C", "C", "C", "C", "Si", "Si", "Si", "Si", "Si", "Si", "Si", "C", "C", "C", "C", "C", "C", "C", "Si", "Si", "Si", "Si", "Si", "Si", "Si", "C", "C", "C", "C", "C", "C", "C", "Si", "Si", "Si", "Si", "Si", "Si", "Si", "C", "C", "C", "C", "C", "C", "C", "Si", "Si", "Si", "Si", "Si", "Si", "Si", "C", "C", "C", "C", "C", "C", "C", "Si", "Si", "Si", "Si", "Si", "Si", "Si", "Os", "Os", "Os", "Os", "Os", "Os", "Os", "Os", "Si", "Os", "Os", "Os", "Os", "Os", "Os", "Os", "Os", "Os", "Os", "Os", "Os", "Os", "Os", "Os", "Os", "Os", "Os", "Os", "Os", "Os", "Os", "Os", "Os", "Os", "Os", "Os", "Os", "Os", "Os", "Os", "Os", "Os", "Os", "Os", "Os", "Os", "Os", "Os", "Os", "Os", "Os", "Os", "Os", "Os"], "cartesian_positions_angstrom": [[-0.534, 0.276, -13.792], [-1.018, 2.977, -13.792], [-4.602, -3.274, -13.797], [-5.107, -0.607, -13.74], [-3.086, 1.201, -13.728], [-5.658, 2.045, -13.732], [-1.534, 5.608, -13.736], [-3.599, 3.835, -13.732], [-2.564, -1.482, -13.736], [-6.157, -3.57, -11.833], [-6.629, -0.895, -11.604], [-2.061, 0.052, -11.6], [-7.243, 1.78, -11.586], [-2.504, 2.724, -11.589], [-5.171, 3.527, -11.594], [-4.069, -1.848, -11.59], [-4.62, 0.886, -11.347], [-3.079, 5.324, -11.34], [-2.954, 1.419, -9.72], [-4.987, -0.824, -9.72], [-5.906, 2.068, -9.714], [-1.759, 4.151, -9.701], [-1.172, -0.933, -9.705], [-4.756, 4.784, -9.7], [-4.67, -0.868, -7.874], [-6.106, 1.814, -7.871], [-3.065, 1.718, -7.874], [-1.568, 4.4, -7.872], [-4.634, 4.487, -7.872], [-1.488, -0.894, -7.874], [-6.151, -3.551, -7.845], [-6.172, -1.848, -7.244], [-6.204, 3.606, -7.242], [-1.464, 0.906, -7.244], [-3.079, -1.739, -7.249], [-3.105, 3.532, -7.25], [-1.506, 6.201, -7.249], [-4.613, 0.888, -7.215], [-1.542, 0.88, -5.343], [-3.086, 3.544, -5.362], [-6.157, -1.768, -5.342], [-1.526, 6.211, -5.361], [-3.078, -1.762, -5.361], [-4.614, 0.888, -5.34], [-6.143, 3.553, -5.341], [-6.152, -3.551, -4.726], [-1.536, 4.435, -4.724], [-4.623, -0.886, -4.718], [-6.146, 1.783, -4.717], [-1.535, -0.883, -4.724], [-3.072, 1.767, -4.718], [-4.618, 4.44, -4.723], [-6.152, -3.552, -2.836], [-1.538, 4.44, -2.836], [-4.614, -0.888, -2.836], [-6.152, 1.776, -2.836], [-1.538, -0.888, -2.836], [-3.076, 1.776, -2.836], [-4.614, 4.44, -2.836], [-4.614, -2.664, -2.205], [-6.152, 0.0, -2.205], [-3.076, 0.0, -2.205], [-4.614, 2.664, -2.205], [0.0, 0.0, -2.205], [-1.538, 2.664, -2.205], [-3.076, 5.327, -2.205], [-4.614, -2.664, -0.312], [-6.152, 0.0, -0.312], [-3.076, 0.0, -0.312], [-4.614, 2.664, -0.312], [0.0, 0.0, -0.312], [-1.538, 2.664, -0.312], [-3.076, 5.327, -0.312], [-6.152, -3.552, 0.312], [-1.538, 4.44, 0.312], [-4.614, -0.888, 0.312], [-6.152, 1.776, 0.312], [-1.538, -0.888, 0.312], [-3.076, 1.776, 0.312], [-4.614, 4.44, 0.312], [-6.152, -3.552, 2.199], [-1.538, 4.44, 2.199], [-4.614, -0.888, 2.199], [-6.152, 1.776, 2.199], [-1.538, -0.888, 2.199], [-3.076, 1.776, 2.199], [-4.614, 4.44, 2.199], [-1.538, 0.888, 2.83], [-3.076, 3.552, 2.83], [-6.152, -1.776, 2.83], [-1.538, 6.215, 2.83], [-3.076, -1.776, 2.83], [-4.614, 0.888, 2.83], [-6.152, 3.552, 2.83], [-1.538, 0.886, 4.717], [-3.071, 3.55, 4.721], [-6.149, -1.777, 4.722], [-1.54, 6.21, 4.722], [-3.08, -1.774, 4.721], [-4.616, 0.889, 4.722], [-6.154, 3.545, 4.72], [-6.153, -3.555, 5.348], [-1.531, 4.436, 5.357], [-4.617, -0.883, 5.358], [-6.157, 1.768, 5.357], [-1.539, -0.888, 5.349], [-3.074, 1.772, 5.348], [-4.614, 4.437, 5.337], [-4.615, 4.435, 7.205], [-1.536, -0.891, 7.23], [-6.155, -3.554, 7.229], [-3.077, 1.767, 7.23], [-1.527, 4.431, 7.25], [-6.162, 1.764, 7.25], [-4.617, -0.881, 7.253], [-4.618, 2.661, 7.847], [-3.076, 5.317, 7.846], [-4.61, -2.668, 7.849], [-3.066, -0.006, 7.882], [-1.544, 2.65, 7.88], [-6.157, -5.323, 7.88], [-6.152, -0.004, 7.919], [-4.633, 2.666, 9.711], [-4.598, -2.663, 9.717], [-3.078, 5.301, 9.711], [-3.048, -0.011, 9.783], [-1.557, 2.633, 9.779], [-6.166, -5.307, 9.779], [-6.153, -0.007, 9.893], [-4.613, 4.429, 10.378], [-1.51, -0.949, 10.422], [-6.124, -3.508, 10.419], [-3.139, 1.77, 10.42], [-4.561, -0.926, 10.454], [-6.154, 1.832, 10.455], [-1.594, 4.401, 10.452], [-2.626, 6.347, 12.804], [-5.73, -2.766, 12.813], [-3.962, 1.756, 12.806], [-6.535, 2.613, 12.802], [-3.71, -0.995, 12.818], [-2.06, 3.712, 12.813], [-6.138, -0.001, 12.837], [-4.606, 4.438, 12.835], [-1.55, 0.897, 12.974], [-5.622, 1.49, 14.946], [-1.546, 5.057, 14.965], [-5.128, -1.184, 14.954], [-2.553, -2.038, 14.992], [-3.577, 3.257, 14.973], [-4.629, -3.843, 14.984], [-1.021, 2.395, 15.009], [-0.506, -0.296, 15.004], [-3.084, 0.607, 15.016], [-4.101, 1.779, 17.133], [-6.149, 0.005, 17.119], [-3.597, -0.894, 17.14], [-2.053, 3.563, 17.128], [-5.644, -2.659, 17.132], [-4.611, 4.44, 17.119], [-1.537, 0.892, 17.124], [-6.654, 2.667, 17.141], [-2.558, 6.225, 17.126], [-3.072, 0.608, 19.339], [-5.127, -1.168, 19.305], [-2.562, -2.06, 19.29], [-1.02, 2.388, 19.311], [-4.607, -3.835, 19.311], [-3.581, 3.274, 19.29], [-0.507, -0.287, 19.311], [-5.638, 1.49, 19.306], [-1.537, 5.047, 19.335], [-4.1, 1.775, 21.488], [-6.153, -0.0, 21.5], [-3.592, -0.893, 21.486], [-2.049, 3.548, 21.499], [-5.64, -2.672, 21.491], [-4.618, 4.43, 21.488], [-1.538, 0.885, 21.476], [-6.666, 2.664, 21.495], [-2.568, 6.214, 21.496], [-3.076, 0.602, 23.672], [-5.136, -1.17, 23.639], [-2.56, -2.07, 23.641], [-1.017, 2.39, 23.652], [-4.612, -3.836, 23.697], [-3.575, 3.279, 23.64], [-0.508, -0.302, 23.644], [-5.643, 1.494, 23.643], [-1.536, 5.046, 23.697]]}}], "notes_on_the_results": {"notes": ["the search could add or remove atoms at the chemical potentials given, as if from a reservoir, and the interface energy includes what that gained; had the two crystals been their only source, with pure elements left over, the same cells would give 2.37 J/m², or less if those elements reacted in turn"]}, "run_times": ["structure search with the learned potential PET-MAD, 3 runs (75 to 190 atoms): 428 to 853 s each on 16 vCPUs (AMD EPYC).", "r²SCAN relaxation in our DFT code (190 atoms): 230 s on 16 vCPUs (AMD EPYC).", "r²SCAN single point in our DFT code (190 atoms): 979 s on 16 vCPUs (AMD EPYC)."]}